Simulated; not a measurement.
{"formula": "Tl3NpBr2F6", "space_group": "P-3m1", "property": "magnetic ground state among collinear orders", "method": {"name": "r²SCAN", "program": "dft", "known_error": "On compounds of Ce, Yb and the actinides in our tests, it told rightly whether a magnet has a net moment or is an antiferromagnet in 29 of 41, and gave moments to 30 of 43 that have no magnetic order."}, "notes": ["The moments are spins alone, and a site's is that within a sphere whose radius is about 0.4 of its atom's shortest bond.", "The values with spin–orbit coupling rest on a further run, with no atom moved and the spins started along c. All the others leave it out. A small change in an actinide's spin doesn't show that the coupling matters little.", "A partly filled 5f shell has several states in r²SCAN, and a calculation can end in one that is up to 0.1 eV per atom above the lowest, with another gap and another ranking of the magnetic orders.", "The moments on neptunium are the spins alone, without the orbital moment, which opposes the spin and is usually as large or larger. The real moments on neptunium, and their order, may be quite different, or they may vanish.", "r²SCAN puts the filled 5f levels of neptunium too high and the empty ones too low, so the real gap may be much wider than r²SCAN's, as it was by 1.5 to 2 eV in our tests of three dioxides.", "With spin–orbit coupling a gap in r²SCAN is usually too narrow, so it needn't be nearer the real one than the gap without."], "caution": "Some of these results are doubtful; see the notes after them.", "values": {"magnetic_order": "ferromagnetic", "kind_of_order_is_decided_in_this_method": false, "net_moment_μB_per_formula_unit": 2.0, "magnetisation_T": 0.083, "site_moments_μB": {"Np": 1.78}, "with_spin_orbit": {"sizes_of_spin_moments_μB": {"Np": 1.68}, "net_spin_moment_μB_per_formula_unit": 1.9}, "without_it_on_the_same_k_points": {"sizes_of_spin_moments_μB": {"Np": 1.78}, "net_spin_moment_μB_per_formula_unit": 2.0}, "list_of_orders": [{"order": "spins opposed in all of the Np–Np pairs at 4.73 Å and 2/3 at 8.29 Å", "energy_meV_per_magnetic_atom": -0.1}, {"order": "spins opposed in all of the Np–Np pairs at 4.73 Å and none at 8.29 Å", "energy_meV_per_magnetic_atom": 0.0}, {"order": "parallel spins", "energy_meV_per_magnetic_atom": 0}, {"order": "spins opposed in none of the Np–Np pairs at 4.73 Å and 2/3 at 8.29 Å", "energy_meV_per_magnetic_atom": 0.0}]}, "structure": {"cell": {"a": 8.293, "c": 4.734}, "sites": [["Tl", "3e", 0.5, 0, 0], ["Np", "1b", 0, 0, 0.5], ["Br", "2d", "1/3", "2/3", 0.4813], ["F", "6i", 0.1172, 0.8828, 0.7551]], "relaxed_in": "r²SCAN", "starting_structure": "a calculated one from the Alexandria database"}, "ground_state": {"method": "r²SCAN", "program": "dft", "energy_above_hull_meV_per_atom": 68}, "notes_on_the_results": {"notes": ["By their coarse meshes of k-points, the list's energies can be several meV off.", "The lowest orders that were compared lie within 1 meV per magnetic atom of each other, so in this method the crystal would order only below about 10 K, if at all, unless other pairs of spins couple more strongly.", "The crystal's relaxation began in space group C2/m with 12 atoms in the primitive cell, and ended within 0.03 Å of the higher symmetry of space group P-3m1.", "The magnetic order is undecided, since the lowest states are too close to rank with confidence. One of them has opposed spins and no net moment, and the values are for another.", "No state is clearly lower than this one, of those found from five collinear starts. The list's distances and energies, per Np, are from rougher runs with fewer k-points, on the structure relaxed from parallel spins. With the two compared states relaxed and with the full k-points, the best other state lies 0.1 meV per Np lower. That is so slight that parallel spins are shown by convention. The list leaves out the state without moments, which lies at +685.", "A run with spin–orbit coupling can settle in several states, so it was started both afresh and from the saved density of a run without the coupling. The start from the density gives the values with the coupling, since it ended 15 meV per Np atom below the fresh start, which had a gap of 0.25 eV. These starts can't rule out a still lower state. Each run that read the density was on the DFT code, and its time includes a repeat of the run that saved it."]}}